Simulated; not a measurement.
{"step": "CH3C(CH)CH3* → CH3C(C)CH3* + H*", "face": "D0₂₃-ZrAl₃(110)", "about": "Part of a network of reactions for the thermal atomic layer deposition of ZrAl3 on itself. The slab was cut from the crystal at rev-vdW-DF2's lattice (a = 4.007, c = 17.296 Å), and is 8.6 Å thick, with its lowest 57% of atoms held and Al outermost. In rev-vdW-DF2 it had the lowest surface energy of 26 endings of 5 low-index faces that aren't polar, each in its smallest cell, at chemical potentials midway between those of the film's equilibria with its two neighbouring solids. In rev-vdW-DF2's tests of this slab with Cl, CO and an adatom, a finer k-mesh than the energies' moved an energy of adsorption by up to 0.03 eV (1.9%), a wider cell (where the site was the same) by 0.01 eV (0.7%), and more held layers by 0.05 eV (3.6%), where the percentages are of those energies' mean size. The film is taken to be this form of the crystal, though it may grow in another, or be amorphous.", "method": "Plane-wave PAW DFT in our DFT code. rev-vdW-DF2 made the structures and vibrations, from starts that learned potentials proposed, and r²SCAN+rVV10, optB88-vdW and RPBE are single points on those structures. optB88-vdW is close kin to rev-vdW-DF2, so their agreement shows little, and RPBE has no dispersion, so it binds large fragments too weakly. A star marks what is adsorbed. Each fragment is alone in its cell on a clean face, where a film that grows is crowded and rough. Energies are electronic, with no zero-point energy unless they say so. The slab is Al66Zr18, with its lowest 48 atoms held, in a cell of 1.47 nm² by 25 Å, with a dipole correction. Its k-mesh is 2×2 shifted for structures and 3×3 shifted for energies, which are extrapolated from a Gaussian smearing of 0.2 eV. Each energy had a search for lower electronic states. rev-vdW-DF2's also tested for a magnet, and the other methods have spin only where it found one. Wavenumbers are with the slab held still, so by the reduced mass the stretch of a bond to one of its atoms is too low, by up to about half where that atom is much the lighter. Reactants and products are each at their lowest found, and apart, from runs that aren't among those timed here. Atoms count as bonded within 1.22 times the sum of their covalent radii plus 0.1 Å, and hollows of different stacking aren't told apart.", "search": "The learned potential PET-MAD began 18 scans and 40 guesses with the bonds half made, and refined the lowest, which it also tried at 24 other places. Another learned potential climbed from 32 copies of the lowest tops. DFT tried 2 of the lowest paths, and a lower one may exist. Moves between sites and conformers are taken to be faster than the step. One calculator jumped between all these structures, which is the likely cause of any warning on its trajectory's energy.", "known_errors": ["Against 15 barriers of small molecules on Ru, Rh, Ir and NiAl, derived from measurements (three are those of functionals that match molecular beams, one of them RPBE), the mean absolute error was 0.41 eV (46% of the mean size) in rev-vdW-DF2, 0.50 (55%) in r²SCAN+rVV10, 0.35 (39%) in optB88-vdW and 0.16 (18%) in RPBE. On average rev-vdW-DF2 put the 7 from the gas 0.56 eV (77%) too low, the 5 splittings on the surface 0.29 eV (31%) too low and the 3 recombinations 0.28 eV (22%) too high. In rev-vdW-DF2, 29 differences between them of over 0.2 eV (0.87 on average) were 58% off, and 86% had the right sign. So rev-vdW-DF2 missed our pass mark (0.2 eV and 25%, with differences under 50% off and 85% right in sign). RPBE met it. Trends between faces are barely tested. No measured case had a halogen, a precursor or a large ligand, or was on Mo or a silicide.", "A random 162 steps were searched again on PET-MAD alone, about three times as hard and from another seed. In rev-vdW-DF2 its top was over 0.1 eV lower (about 14% of a typical barrier) in 24, and that much higher in 11. Only 10 of the lower ones were converged saddles that lead to the products, and those were at most 0.5 eV lower.", "As a test of the program alone, VASP made r²SCAN+rVV10 single points on the same structures for 1099 steps of smaller fragments without spin. Its barriers differed from our DFT code's by a mean 0.004 eV (0.6% of their mean size), and by at most 0.03."], "outcome": "The top is a saddle that was converged on DFT's forces, with a negative curvature along its mode. DFT relaxations from its two sides gave the structures before and after it. Those could stop at 0.05 eV/Å, so either may be a shelf and no true minimum.", "top_above_the_reactants_eV": {"rev-vdW-DF2": 0.86, "r²SCAN+rVV10": 0.97, "optB88-vdW": 0.9, "RPBE": 1.13, "range": "0.27 eV, 28% of their mean size (0.11 eV without RPBE)"}, "reaction_energy_eV": {"rev-vdW-DF2": 0.29, "r²SCAN+rVV10": 0.35, "optB88-vdW": 0.25, "RPBE": 0.59, "range": "0.34 eV, 92% of their mean size (0.10 eV without RPBE)", "signs": "agree"}, "rates": {"about": "By transition-state theory, at kT/h over the highest in free energy of the top and the two sides, with no tunnelling, diffusion or count of equivalent paths. Where two fragments meet, a constant is per site, and is to be multiplied by both coverages. The adsorbate's atoms vibrate harmonically on a rigid slab, with imaginary modes and those under 50 cm⁻¹ raised to that, which understates the entropy of what is loosely bound.", "°C": [200, 300, 400], "forward": {"rev-vdW-DF2_zero_point_change_to_the_top_eV": -0.19, "rev-vdW-DF2_prefactor_over_the_top_at_300_°C_per_s": "3.1e+12", "log10_rate_constant_per_s": {"rev-vdW-DF2": [5.3, 6.6, 7.5], "r²SCAN+rVV10": [4.1, 5.6, 6.7], "optB88-vdW": [4.8, 6.2, 7.2], "RPBE": [2.4, 4.2, 5.5], "range": [2.9, 2.4, 2.0], "range_without_RPBE": [1.2, 1.0, 0.8]}}, "backward": {"rev-vdW-DF2_zero_point_change_to_the_top_eV": -0.04, "rev-vdW-DF2_prefactor_over_the_top_at_300_°C_per_s": "1.3e+13", "log10_rate_constant_per_s": {"rev-vdW-DF2": [7.4, 8.5, 9.2], "r²SCAN+rVV10": [7.0, 8.1, 8.9], "optB88-vdW": [6.6, 7.8, 8.6], "RPBE": [7.8, 8.8, 9.5], "range": [1.2, 1.0, 0.9], "range_without_RPBE": [0.8, 0.7, 0.6]}}}, "in_rev-vdW-DF2": {"apart": {"CH3C(CH)CH3*": "C to 2 Al", "CH3C(C)CH3*": "C to 2 Al and 1 Zr", "H*": "H to 2 Al"}, "along_the_path": {"before": {"eV_against_the_top_on_the_structures_mesh": -0.52, "parting_C1–H2_Å": 1.14, "bonded": "C to 2 Al and 1 Zr; H to 1 Zr; C to 1 Al"}, "top": {"eV_against_the_top_on_the_structures_mesh": 0.0, "parting_C1–H2_Å": 1.65, "bonded": "C to 2 Al and 1 Zr; H to 1 Zr; C to 1 Al"}, "after": {"eV_against_the_top_on_the_structures_mesh": -0.23, "parting_C1–H2_Å": 2.49, "bonded": "C to 2 Al and 1 Zr; H to 2 Al and 1 Zr"}}, "at_the_top": {"bonds_to_the_slab_Å": {"C1–Al(s)": [1.99, 2.09], "C1–Zr(s)": [2.37], "H2–Zr(s)": [1.97], "C3–Al(s)": [2.37]}, "own_bonds_Å": {"C1–C3": 1.4, "C3–C4": 1.51, "C3–C8": 1.51}, "bader_charge_e": -1.85, "bader_charges_e": {"C1": -1.34, "C3": -0.16, "C4": 0.01, "C8": 0.0}, "work_function_eV": {"clean": 4.21, "with_it": 3.93}, "d_band_centre_of_the_bonded_atoms_when_clean_eV": 1.24, "largest_move_of_a_slab_atom_Å": 0.22, "wavenumbers_cm-1": "947i 81 98 113 148 171 207 277 354 425 489 524 577 806 903 941 1020 1037 1165 1335 1343 1373 1404 1408 1413 1427 1449 2891 2898 2953 2964 2993 3002", "structure_Å": "C1 0.00 0.00 0.61; H2 -1.39 0.89 0.53; C3 0.66 0.25 1.82; C4 1.14 -0.86 2.72; H5 2.10 -0.62 3.19; H6 0.41 -1.02 3.53; H7 1.24 -1.81 2.17; C8 0.65 1.61 2.48; H9 1.57 1.79 3.07; H10 0.52 2.43 1.77; H11 -0.20 1.65 3.19; Zr(s) -0.87 0.98 -1.37; Al(s) 1.83 0.55 -0.23; Al(s) -0.37 -1.77 -0.22"}}, "run_times": ["a search for a fragment's poses with the learned potential PET-MAD (95 atoms): 994 s on 16 vCPUs (Intel Xeon).", "a search for a step's saddles with the learned potential PET-MAD (95 atoms): 569 s on 16 vCPUs (Intel Xeon).", "rev-vdW-DF2 search for a saddle and its ends in our DFT code, with the learned potential PET-MAD choosing the steps (95 atoms): 1,045 s on 16 vCPUs (Intel Xeon).", "rev-vdW-DF2 relaxation of a slab in our DFT code (84 atoms): 34 s on 16 vCPUs (Intel Xeon).", "rev-vdW-DF2 single point on a slab in our DFT code, with a search for lower electronic states, 3 runs (84 to 95 atoms): 63 to 592 s each on 16 vCPUs (AMD EPYC, Intel Xeon).", "r²SCAN+rVV10 single point on a slab in our DFT code, with a search for lower electronic states, 2 runs (84 to 95 atoms): 99 to 236 s each on 16 vCPUs (AMD EPYC, Intel Xeon).", "optB88-vdW single point on a slab in our DFT code, with a search for lower electronic states, 2 runs (84 to 95 atoms): 48 to 56 s each on 16 vCPUs (AMD EPYC).", "RPBE single point on a slab in our DFT code, with a search for lower electronic states, 2 runs (84 to 95 atoms): 31 to 72 s each on 16 vCPUs (AMD EPYC).", "searches for saddles and their ends with a learned potential, and not DFT (95 atoms): 8 s on one shared H100.", "rev-vdW-DF2 force constants of an adsorbate by finite differences in our DFT code, 2 runs (95 atoms): 588 to 880 s each on 16 vCPUs (Intel Xeon)."]}